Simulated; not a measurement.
{"formula": "InCrO3", "space_group": "Pnma", "property": "vacancy", "of": {"defect": "O vacancy", "site": ["O", "4c", 0.4415, 0.25, 0.6255], "charge": 0}, "method": {"name": "r²SCAN+U (U = 1 eV on Cr) supercell, relaxed in a fixed cell", "program": "dft", "known_error": ""}, "notes": ["It is in an antiferromagnetic supercell of 80 atoms that repeats every 10.3 Å.", "With a U, the energy of elemental O has a shift that is fitted to measured formation enthalpies.", "In the compound the chemical potential of O is at most its element's, and wherever it is lower, the vacancy costs less by as much.", "Only the neutral defect was calculated, though in a crystal with a gap a charged one may cost less.", "An element's sites are numbered in the order in which the structure lists them.", "The remaining notes are on the crystal's structure and ground state.", "In our tests on oxides, the gap in r²SCAN with a U missed measured ones by 0.5 eV on average, and was about as often too wide as too narrow.", "r²SCAN+U can choose the wrong magnetic order, or give one to a crystal that really has none."], "caution": "Some of these results are doubtful; see the notes after them.", "values": {"formation_energy_with_its_atom_put_in_its_element_eV": 4.88, "element_as": "O₂'s fitted energy", "change_of_net_moment_muB": 0.0}, "structure": {"cell": {"a": 5.37, "b": 7.573, "c": 5.172}, "sites": [["In", "4c", 0.0612, 0.25, 0.4794], ["Cr", "4a", 0, 0, 0], ["O", "4c", 0.4415, 0.25, 0.6255], ["O", "8d", 0.1955, 0.5666, 0.6919]], "relaxed_in": "r²SCAN+U (U = 1 eV on Cr)", "starting_structure": "a calculated one from the Materials Project"}, "ground_state": {"method": "r²SCAN+U", "program": "dft", "energy_above_hull_meV_per_atom": 39, "magnetic_order": "antiferromagnetic"}, "notes_on_the_results": {"notes": ["Of the sites that DFT relaxed, the cheapest is O1.", "Relaxing moves the nearest atoms: 2 Cr by 0.06 Å outwards; 2 In by 0.01 to 0.55 Å inwards. The distances that shorten by 0.4 Å or more, to under 3.6 Å, are 1 In–In from 3.88 to 3.32 Å and 1 In–O from 3.41 to 3.00 Å.", "The crystal's gap in r²SCAN+U is 1.99 eV, and the vacancy leaves 1.0 electrons in it, about 0.3 eV above the valence band.", "Taken as a simple anion's, the vacancy frees two electrons. A U can hold them on single atoms, so relaxations were started with them on chosen atoms, and with none chosen. In the lowest, no single atom with a U takes up much of them. Every start ended in that state. Other placements may be lower.", "A learned potential (PET-OMat) gave DFT its first guesses, and found no other low minimum by pushing the atoms around this vacancy. Also relaxed: O2, 0.19 eV higher (its largest move is In's 0.38 Å and its highest filled level lies about 0.5 eV above the valence band)."]}, "run_times": {"this_property": ["The learned potential PET-OMat, relaxations of a supercell with a vacancy (79 atoms, 2 defect positions): 83 s on 16 vCPUs (AMD EPYC).", "r²SCAN+U relaxation in a fixed cell, 7 runs (8 k-points, spin-polarised): from 50 s (80 atoms, 5 steps) to 2.0 min (79 atoms, 6 steps) on 16 vCPUs (AMD EPYC), summing to 8.4 min.", "r²SCAN+U single point (20 atoms, 32 k-points, spin-polarised): 18 s on 4 vCPUs (AMD EPYC).", "r²SCAN+U single point, 2 runs (spin-polarised): 15 s (20 atoms, 108 k-points) and 79 s (79 atoms, 3×3×3 k-mesh) on 16 vCPUs (AMD EPYC).", "Together these used 3.1 vCPU-hours.", "Its runs, timed or not, include those on the perfect crystal, but not any shared ones behind its element's energy."]}}